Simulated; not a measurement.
{"formula": "Po", "space_group": "Pm-3m", "property": "Bader charges", "method": {"name": "r²SCAN+rVV10, with Bader's analysis of the density", "program": "our DFT code", "known_error": "In our tests on over 100 crystals, our DFT code's and VASP's mean charges of an element differed by 0.01 e in the median, and by about 0.3 e at most, in perchlorates, where our DFT code's match a calculation with all the electrons."}, "notes": ["A Bader charge is not an oxidation state: in a salt it's usually smaller, and in an alloy it also counts how the atoms share the space.", "Our own script averages the atoms' charges, and gives any maximum of the density on a bond between two like atoms of a non-metal or metalloid to those atoms.", "Electrons between the atoms, as in an electride, count as an atom's unless the density has a maximum there.", "The values leave out spin–orbit coupling.", "The remaining notes are on the crystal's structure and ground state.", "A real form can lie above another if it is made at high pressure or temperature. DFT can also misrank two forms, as r²SCAN puts rutile above anatase, and hcp Co above bcc."], "values": {"mean_charges_e": {"Po": 0.0}, "mean_basin_volumes_Å3": {"Po": 36.5}}, "structure": {"cell": {"a": 3.316}, "sites": [["Po", "1a", 0, 0, 0]], "relaxed_in": "r²SCAN+rVV10", "starting_structure": "a measured one from the Crystallography Open Database"}, "ground_state": {"method": "r²SCAN+rVV10", "program": "our DFT code", "energy_above_hull_meV_per_atom": 24, "magnetic_order": "none"}, "notes_on_the_results": {"notes": ["The remaining notes are on the crystal's structure and ground state.", "The crystal lies 24 meV per atom above another structure of this formula, one built by analogy with a form of Te, in space group P3_221."]}, "run_times": {"this_property": ["Our DFT code, r²SCAN+rVV10 single point with Bader charges (1 atom, 5,488 k-points): 5 s on 4 vCPUs (AMD EPYC)."]}}